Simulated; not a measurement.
{"formula": "AgTe", "space_group": "Pnma", "property": "the gap in a hybrid that is tuned to an exact condition in this crystal", "method": {"name": "an optimally tuned hybrid, starting from the crystal as relaxed in r²SCAN", "program": "Our DFT code; Quantum ESPRESSO 7.5 and the patched development version 8.0dev_s227 for the tuning; Wannier90 4.0.3", "run_in": "an optimally tuned hybrid", "in_general": "It is a PBE-based variant of Wing et al.'s hybrid (arXiv:2012.03278). Exact exchange has a share 1/ε∞ at long range. At short range it is tuned until removing an electron from a valence Wannier function costs its level's depth. Elements beyond Ni bring spin–orbit coupling. On 16 simple solids' measured cells, ours missed measured gaps by 0.13 eV on average, 0.4 at worst, allowing for omitted zero-point motion. Quantum ESPRESSO gives the energies, Wannier90 the function, pydefect the images' term and our DFT code the bands. Our own scripts find the share and the function's level and spread, and take spin–orbit coupling and off-mesh edges from a simpler hybrid."}, "notes": ["The crystal as relaxed in r²SCAN was calculated, with no atom moved, in a hybrid based on PBE whose share of exact exchange changes smoothly with the distance between electrons, from one value to another, and is half-way at 1.3 Å. That distance, set by a range parameter of 0.2 per bohr, is held fixed. Quantum ESPRESSO and Wannier90 tuned the share, and our DFT code gave the bands."], "caution": "Some of these results are doubtful; see the notes after them.", "values": {"band_gap_by_the_optimally_tuned_hybrid_in_eV": null, "excess_of_the_least_direct_gap_over_the_band_gap_by_the_optimally_tuned_hybrid_in_eV": null, "tuned_share_of_exact_exchange_at_short_range_in_%": 25.1, "spread_of_the_Wannier_function_that_it's_tuned_on_in_Å²": 3.16}, "structure": {"cell": {"a": 20.059, "b": 8.972, "c": 4.766}, "sites": [["Ag", "4c", 0.0583, 0.25, 0.215], ["Ag", "4c", 0.342, 0.25, 0.2085], ["Ag", "8d", 0.0705, -0.0023, 0.5922], ["Te", "4c", 0.2386, 0.25, 0.8095], ["Te", "4c", 0.4789, 0.25, 0.798], ["Te", "8d", 0.157, 0.0212, 0.0531]], "relaxed_in": "r²SCAN", "starting_structure": "a measured one from the Crystallography Open Database"}, "notes_on_the_results": {"notes": ["At long range the share is 5.2%, the inverse of the electronic permittivity, which by perturbation theory in r²SCAN is 19.1, the mean of the principal values 12.5, 20.6 and 24.1. One share is a rough description of screening that differs so much by direction.", "The share at short range was tuned on a Wannier function of the topmost isolated valence bands (7.5 per formula unit). Of the functions nearest to Te, which make up 84% of the levels near the valence top, it had the highest mean level in a first trial. Its centre is at Te, and its spread is 3.16 Å².", "In exact theory, taking an electron out of the highest filled level costs just that level's depth. A solid's bands are too spread out to show whether a hybrid obeys this, so it is asked of the function. In a cell of 64 atoms, with 0.08 eV added for the hole's periodic images, taking the electron out cost 0.04 eV more than the depth at a share of 22%, and 0.01 eV less than the depth at a share of 26%. A straight line through those gives the tuned share, 25.1%. An error of a tenth in the images' term would move that by 0.5 points.", "Band gap in the tuned hybrid, without spin–orbit coupling: 0.82 eV, direct, at Γ.", "The gap with the coupling isn't given. With the coupling, r²SCAN's gap is 0.49 eV, but it may be one between inverted bands, which this hybrid would misjudge. In an ordinary gap the coupling makes about the same change in r²SCAN and in the hybrid, and that couldn't be shown here."]}, "run_times": {"this_calculation": ["Our DFT code, r²SCAN DFPT permittivity and Born charges with their ground state (32 atoms, 48 k-points, further k-points of its own for the field's response): 6.1 min on 16 vCPUs (AMD EPYC).", "pydefect, image-charge correction: 1 s on 4 vCPUs (Intel Xeon).", "Our DFT code, PBE-based global hybrid single point, 2 runs (32 atoms, 8 k-points): 1.9 to 2.3 min each on 32 vCPUs (AMD EPYC).", "Our DFT code, PBE-based global hybrid single point with band energies (32 atoms, 8 k-points, bands at 4 k-points): 6.5 min on 32 vCPUs (Intel Xeon).", "Our DFT code, range-separated hybrid single point (32 atoms, 8 k-points): 1.9 min on 32 vCPUs (AMD EPYC).", "Our DFT code, r²SCAN+SOC single point with band energies (32 atoms, 18 k-points, with a search for the band edges over many further k-points): 75 s on 16 vCPUs (AMD EPYC)."]}}